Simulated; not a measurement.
{"formula": "BiAlS2", "space_group": "C2/c", "property": "phonon spectrum", "method": {"name": "harmonic phonons by finite displacements in r²SCAN", "program": "The DFT code for the forces and phonopy 4.13 for the interpolation, with our own scripts for the force constants and sums", "known_error": "In our tests on crystals that r²SCAN makes metals without moments, the entropy at 298 K was typically 2% from the measured one and at worst 13% too low (13 crystals), the highest optical frequency at Γ, without any longitudinal shift, typically 4% and at worst 14% (14), and the zone's boundary wasn't tested."}, "notes": ["The force constants are from frozen waves at 6 distinct wavevectors, on a superlattice that is at least 7 Å across. The softest waves were calculated again with more k-points.", "The electrons are smeared by 0.15 eV, which weakens any anomaly that comes from the Fermi surface.", "The sums over the modes are given whether or not the crystal survives to each temperature, and leave out anharmonicity, thermal expansion and the electrons' part.", "The k-points can move a metal's low modes far: in our tests a denser mesh raised one by half in one metal, and made a large imaginary one real in another.", "An instability that the Fermi surface causes between the calculated wavevectors could be missed, as could a weak one to a uniform strain.", "The Debye temperature is that of a Debye spectrum with the same mean frequency, and can lie far from the usual one, which rests on the sound waves.", "Wavevectors q are in the reciprocal axes of the conventional cell.", "The vibrations are calculated without spin–orbit coupling, which can shift them with such heavy atoms."], "caution": "Some of these results are doubtful; see the notes after them.", "values": {"has_imaginary_modes": false, "highest_frequency_cm-1": 449, "optical_frequencies_at_gamma_cm-1": [44, 52, 53, 60, 70, 98, 153, 173, 200, 201, 215, 227, 286, 312, 320, 323, 329, 335, 366, 415, 416], "frequencies_at_zone_boundary_cm-1": {"q = (1, 0, 0)": [24, 26, 29, 30, 47, 52, 62, 92, 155, 173, 174, 204, 206, 209, 275, 284, 312, 319, 330, 330, 335, 361, 376, 449], "q = (1/2, 1/2, 1/2)": [28, 30, 53, 68, 68, 72, 153, 155, 174, 174, 208, 214, 230, 277, 285, 288, 320, 322, 324, 331, 333, 337, 377, 416], "q = (0, 0, 1/2)": [35, 35, 46, 46, 75, 75, 117, 117, 129, 129, 195, 195, 213, 213, 273, 273, 308, 308, 327, 327, 351, 351, 412, 412], "q = (1, 0, 1/2)": [38, 38, 57, 57, 75, 75, 112, 112, 167, 167, 197, 197, 214, 214, 280, 280, 318, 318, 340, 340, 344, 344, 388, 388], "q = (1/2, 1/2, 0)": [46, 55, 55, 56, 62, 70, 167, 167, 206, 207, 245, 246, 254, 257, 265, 266, 292, 300, 324, 325, 343, 357, 376, 383]}, "dispersion_cm-1": {"(ζ, 0, 0)": {"ζ = 0": [0, 0, 0, 44, 52, 53, 60, 70, 98, 153, 173, 200, 201, 215, 227, 286, 313, 320, 323, 329, 335, 366, 415, 416], "ζ = 1/4*": [6, 6, 38, 45, 50, 51, 60, 68, 113, 153, 172, 201, 202, 214, 233, 287, 312, 319, 323, 329, 336, 363, 411, 422], "ζ = 1/2*": [12, 12, 44, 45, 46, 60, 62, 67, 142, 154, 172, 202, 204, 212, 248, 289, 312, 319, 324, 329, 336, 359, 399, 435], "ζ = 3/4*": [19, 19, 36, 36, 47, 55, 62, 85, 154, 166, 173, 204, 206, 210, 265, 288, 312, 319, 327, 330, 336, 360, 384, 445], "ζ = 1": [24, 26, 29, 30, 47, 52, 62, 92, 155, 173, 174, 204, 206, 209, 275, 284, 312, 319, 330, 330, 335, 361, 376, 449]}, "(0, ζ, 0)": {"ζ = 0": [0, 0, 0, 44, 52, 53, 60, 70, 98, 153, 173, 200, 201, 215, 227, 286, 313, 320, 323, 329, 335, 366, 415, 416], "ζ = 1/4*": [31, 37, 42, 51, 59, 65, 103, 132, 156, 171, 219, 221, 242, 248, 259, 276, 298, 303, 319, 338, 343, 371, 375, 393], "ζ = 1/2*": [46, 54, 55, 57, 63, 70, 163, 171, 201, 213, 244, 250, 251, 258, 261, 267, 295, 301, 323, 324, 343, 361, 364, 391], "ζ = 3/4*": [38, 42, 54, 54, 66, 73, 98, 161, 163, 170, 223, 237, 237, 257, 274, 276, 296, 306, 322, 343, 347, 364, 365, 401], "ζ = 1": [24, 26, 29, 30, 47, 52, 62, 92, 155, 173, 174, 204, 206, 209, 275, 284, 312, 319, 330, 330, 335, 361, 376, 449]}, "(0, 0, ζ)": {"ζ = 0": [0, 0, 0, 44, 52, 53, 60, 70, 98, 153, 173, 200, 201, 215, 227, 286, 313, 320, 323, 329, 335, 366, 415, 416], "ζ = 1/8*": [9, 16, 31, 44, 59, 63, 68, 72, 99, 151, 169, 202, 208, 215, 232, 277, 315, 317, 328, 332, 336, 366, 408, 418], "ζ = 1/4*": [21, 25, 39, 55, 63, 70, 77, 103, 116, 144, 160, 205, 215, 228, 244, 260, 308, 320, 326, 341, 342, 365, 395, 423], "ζ = 3/8*": [31, 34, 38, 55, 68, 75, 97, 114, 133, 145, 158, 209, 214, 226, 252, 274, 298, 318, 325, 343, 347, 356, 397, 422], "ζ = 1/2": [35, 35, 46, 46, 75, 75, 117, 117, 129, 129, 195, 195, 213, 213, 273, 273, 308, 308, 327, 327, 351, 351, 412, 412]}}, "density_of_states": {"bin_width_cm-1": 25, "percent_of_modes": [0, 10, 15, 1, 2, 3, 8, 2, 7, 7, 6, 5, 9, 11, 5, 5, 2, 0]}, "mean_frequency_cm-1": 213, "mean_frequency_by_element_cm-1": {"Bi": 56, "Al": 280, "S": 258}, "debye_temperature_of_the_mean_frequency_K": 409, "widest_gap_cm-1": 0, "zero_point_energy_meV_per_atom": 39.6, "vibrational_free_energy_meV_per_atom": {"50 K": 39, "100 K": 34, "200 K": 16, "298 K": -12, "600 K": -139, "1000 K": -366}, "vibrational_entropy_J_per_K_mol_atoms": {"50 K": 5.1, "100 K": 11.6, "200 K": 23.1, "298 K": 31.6, "600 K": 48.0, "1000 K": 60.6}, "isochoric_heat_capacity_J_per_K_mol_atoms": {"50 K": 6.7, "100 K": 12.8, "200 K": 19.9, "298 K": 22.4, "600 K": 24.3, "1000 K": 24.7}, "isochoric_specific_heat_at_298_K_J_per_g_K": 0.298, "mean_on_site_force_constant_N_per_m": {"Bi": 49, "Al": 139, "S": 138}, "rms_displacement_along_one_axis_at_298_K_Å": null, "rms_displacement_along_one_axis_at_0_K_Å": null, "rms_displacement_by_axis_at_298_K_Å": null}, "structure": {"cell": {"a": 16.517, "b": 3.513, "c": 6.126, "beta": 97.52}, "sites": [["Bi", "4e", 0, 0.1985, 0.25], ["Al", "4c", 0.25, 0.25, 0], ["S", "8f", 0.1708, 0.2441, 0.3052]], "relaxed_in": "r²SCAN", "starting_structure": "a calculated one from the Alexandria database"}, "ground_state": {"method": "r²SCAN", "program": "dft", "energy_above_hull_meV_per_atom": 29, "magnetic_order": "none"}, "notes_on_the_results": {"notes": ["No mode is imaginary at the wavevectors that were calculated. Between them the interpolation dips to 8i cm⁻¹ in a few modes, which is probably its own error.", "The zone's boundary is listed only where a wave doubles the cell. The softest mode there has 67% of its kinetic energy on S and 30% on Al, and moves the atoms mostly along b.", "The spectrum has no gap wider than 6 cm⁻¹.", "The displacements are unsettled and may be far off, and the sums at 50 to 200 K are less sure than the rest, since they rest on the longest waves, which the interpolation makes too soft.", "The dispersion's lines are in the reciprocal axes of the conventional cell, and run from Γ up to the wave that doubles the primitive cell. A point with * is interpolated, which is least sure for the lowest branches, and can make a real mode imaginary. On a superlattice under 10 Å across, a low mode with * can be off by half or more, as one was in our test of HfVGe. Here the interpolation may well make the lowest modes too soft."]}, "run_times": {"this_property": ["r²SCAN single point, 75 runs: from 15 s (8 atoms, 560 k-points) to 68 s (16 atoms, 640 k-points) on 16 vCPUs (AMD EPYC), summing to 38 min.", "phonopy, phonon spectrum and thermal properties from given force constants (8 atoms): 1 s on 4 vCPUs (Intel Xeon).", "phonopy, phonon density of states from given force constants (8 atoms): 1 s on 4 vCPUs (Intel Xeon).", "phonopy, phonon dispersion from given force constants (8 atoms): 2 s on 4 vCPUs (Intel Xeon).", "Together these used 10 vCPU-hours."]}}